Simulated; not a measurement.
{"formula": "ThAu2", "space_group": "P6/mmm", "property": "optical response and colour of a metal", "method": {"name": "r²SCAN", "program": "dft", "known_error": "In our tests on 21 metals, its reflectance near 633 nm missed the measured one by 4 percentage points in the median, but by 19 to 28 in copper, TiN and AuAl₂, and in an earlier test by 38 in VN."}, "notes": ["The spectrum is that of independent particles, without local fields or spin–orbit coupling. The free electrons' damping isn't calculated, but taken as 0.1 eV. The transitions between bands are smeared by 0.1 eV, and their lifetimes, which would smooth peaks and dips, are left out.", "A reflectance is a flat surface's at normal incidence, and the colour is that of its mirror reflection in daylight. They and ε are means over polarisations. The film is free-standing and has that mean ε, and the sunlight is AM1.5G. The sphere is far smaller than the wavelength, and a value for a range is a mean over photon energy.", "r²SCAN puts the filled d bands of Au too high, so any transitions from them begin too low, in a true metal by some tenths of an eV.", "The lowest plasmon is taken as the first energy at which ε₁ rises through zero with an ε₂ under 2, or under 5 if that zero is sharp. The strongest peak of energy loss can lie far higher. Over 8 eV ε₁ often grazes zero, so the plasmon can be many eV wide, and another zero could have counted. Its energy hasn't been tested against measurement."], "structure": {"cell": {"a": 4.78, "c": 3.449}, "sites": [["Th", "1a", 0, 0, 0], ["Au", "2d", "1/3", "2/3", 0.5]], "relaxed_in": "r²SCAN", "starting_structure": "a measured one from the Crystallography Open Database"}, "values": {"unscreened_plasma_energy_of_free_electrons_eV": 4.6, "least_unscreened_plasma_energy_over_polarisations_eV": 4.47, "polarisation_of_plasmon_and_onset": "none, as they are those of the mean ε", "lowest_plasmon_eV": 12.82, "interband_onset_eV": null, "reflectance_percent": {"450 nm": 39, "550 nm": 59, "633 nm": 63, "650 nm": 64}, "permittivity_at_633_nm": {"ε1": -8.3, "ε2": 18}, "interband_ε2": {"0.5 eV": 71, "0.75 eV": 49, "1 eV": 36, "1.25 eV": 26, "1.5 eV": 23, "2 eV": 17, "3 eV": 9.7, "5 eV": 7.0}, "plasmonic_quality_−ε1/ε2_at_633_nm": 0.47, "colour_CIELAB": {"L*": 81, "a*": -2, "b*": 17, "C*": 18}, "sunlight_absorbed_by_an_opaque_piece_percent": 39, "daylight_through_a_10_nm_film_percent": 32, "width_of_hyperbolic_range_eV": 0.0, "absorption_of_a_small_sphere_in_water_um2_per_um3": {"400 to 700 nm": 22, "700 to 1350 nm": 5.2}, "mean_interband_ε2_from_800_to_2500_nm": 38}, "ground_state": {"method": "r²SCAN", "program": "dft", "energy_above_hull_meV_per_atom": 0, "magnetic_order": "none"}, "notes_on_the_results": {"notes": ["The free electrons' plasma energy is 4.60 eV (4.5 across c and 4.9 along c). The mean ε₁ first rises through zero at 2.71 eV, but with an ε₂ of 8.1 that is too damped to count as a plasmon. The lowest zero that is sharp, or has little loss, is the plasmon at 12.82 eV.", "Up to 8 eV, the mean ε₂ of the transitions between bands has local peaks of 10 at 4.1 eV and 9.0 at 6.2 eV. It is already over 1 at 0.3 eV, the lowest energy that is looked at, so no onset is given. A clear window, in which it stays under 1 just above the plasmon, is looked for only where the plasmon lies under 5 eV.", "At 633 nm, depending on the polarisation, it reflects 62% across c and 64% along c, a contrast of 2 points.", "Between 0.5 and 5 eV, a small sphere of it in water absorbs with its most prominent peak at 2.60 eV, where its cross-section for each volume is 32 μm² per μm³ and ε is −2.6 + 8.0i for the polarisation that absorbs most. By 5 eV that cross-section has risen further, to 55. The sphere's plasmon needs ε₁ near −3.5 and a small ε₂.", "From 3.77 eV to 5.49 eV, ε₁ is negative for one polarisation and positive for another, and that is the widest of several such stretches. But to count as hyperbolic it has to be larger in size than ε₂ in both, and no such range is 0.05 eV wide. Within that stretch it comes nearest at 4.72 eV, where ε is 3.5 + 7.1i across c and −3.6 + 7.3i along c."]}, "run_times": {"this_property": ["r²SCAN single point with independent-particle optics (3 atoms, 1,053 k-points, 32 empty bands): 5.8 min on 4 vCPUs (AMD EPYC)."]}}